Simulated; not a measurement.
{"formula": "TaNi3", "space_group": "P2_1/m", "property": "plasma frequency and Fermi velocity", "method": {"name": "r²SCAN", "program": "The DFT code and BoltzTraP2 26.3.1", "known_error": "In our tests on 28 metals, its plasma frequencies missed the measured ones by 13% in the median and were mostly too high, most of all in the magnets Fe and FeSn, at 1.7 and 2.6 times the measured."}, "notes": ["BoltzTraP2 interpolated the bands from 815 irreducible k-points. The sums over the Fermi surface are at 300 K, without spin–orbit coupling. The plasma frequency is Drude's, unscreened. All electrons are taken to have one mean free path λ, which isn't calculated. Correlations that make electrons heavier are left out."], "values": {"plasma_frequency_eV": 2.74, "rms_fermi_velocity_1e5_m_per_s": 2.8, "resistivity_times_mean_free_path_1e-16_ohm_m2": 20.9, "lowest_plasma_frequency_eV": 2.11, "highest_plasma_frequency_eV": 3.4, "resistivity_times_mean_free_path_along_best_axis_1e-16_ohm_m2": 13.9, "resistivity_times_mean_free_path_along_worst_axis_1e-16_ohm_m2": 35.1}, "structure": {"cell": {"a": 4.5, "b": 5.073, "c": 8.562, "beta": 100.86}, "sites": [["Ta", "2e", 0.1122, 0.25, 0.3782], ["Ta", "2e", 0.2896, 0.25, 0.8725], ["Ni", "2e", 0.7013, 0.25, 0.1266], ["Ni", "2e", 0.8661, 0.25, 0.6238], ["Ni", "4f", 0.2053, 0.0013, 0.1233], ["Ni", "4f", 0.3864, 0.5026, 0.6268]], "relaxed_in": "r²SCAN", "starting_structure": "a calculated one from the Materials Project"}, "ground_state": {"method": "r²SCAN", "program": "dft", "energy_above_hull_meV_per_atom": 0, "magnetic_order": "none"}, "notes_on_the_results": {"notes": ["The plasma frequency is 3.40 eV along b, 2.55 at 11° from a and 2.11 at 11° from the normal to the ab plane, with a root mean square of 2.74. On their own k-mesh, these sums have 0.44 states per eV and atom at the Fermi level.", "The resistivity times λ is 13.9 × 10⁻¹⁶ Ω m² along b, 23.1 at 15° from a and 35.1 at 15° from the normal to the ab plane, with a harmonic mean of 20.9."]}, "run_times": {"this_property": ["r²SCAN single point with band energies, 6 runs (16 atoms, 270 k-points): from 21 s (bands at 126 k-points) to 35 s (bands at 407 k-points) on 16 vCPUs (AMD EPYC), summing to 2.8 min.", "BoltzTraP2, band interpolation and Boltzmann transport, 3 runs (16 atoms, 8 bands): from 3 s (126 irreducible k-points) to 6 s (815 irreducible k-points) on 4 vCPUs (AMD EPYC), summing to 13 s.", "Together these used 45 vCPU-minutes."]}}